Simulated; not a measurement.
{"formula": "C6H18B10O2", "space_group": "P-1", "property": "electric field gradients and quadrupole couplings", "method": {"name": "r²SCAN+rVV10", "program": "dft", "known_error": "In our tests on 74 crystals, 83 quadrupole couplings of various elements lay typically 10% from the measured ones, and within 25% four times in five, though small ones can be far off."}, "notes": ["The gradients are for atoms at rest. Vzz is the tensor's principal value of largest size. A coupling is the size of eQVzz/h, for the isotope's tabulated quadrupole moment Q (Stone, IAEA, INDC(NDS)-0833, 2021). A site's number counts its element's sites in the structure's order.", "Our tests had no ²H. Where water or a CH₃, NH₃ or NH₄ group turns, a measured coupling is an average, and can be far smaller.", "The remaining notes are on the crystal's structure and ground state.", "In a crystal of molecules, the gap in r²SCAN+rVV10 was typically 35 to 45% narrower than by G₀W₀ in our tests."], "caution": "Some of these results are doubtful; see the notes after them.", "values": {"sites": {"C1": {"Vzz_1e21_V_per_m2": 1.91, "asymmetry": 0.13}, "C2": {"Vzz_1e21_V_per_m2": 2.03, "asymmetry": 0.69}, "C3": {"Vzz_1e21_V_per_m2": 0.94, "asymmetry": 0.31}, "C4": {"Vzz_1e21_V_per_m2": 2.06, "asymmetry": 0.77}, "C5": {"Vzz_1e21_V_per_m2": -3.82, "asymmetry": 0.92}, "C6": {"Vzz_1e21_V_per_m2": 2.01, "asymmetry": 0.26}, "H1": {"Vzz_1e21_V_per_m2": 2.78, "asymmetry": 0.05, "isotope": "2H", "quadrupole_coupling_size_MHz": 0.192, "highest_NQR_line_MHz": 0.146}, "H2": {"Vzz_1e21_V_per_m2": 2.78, "asymmetry": 0.05, "isotope": "2H", "quadrupole_coupling_size_MHz": 0.192, "highest_NQR_line_MHz": 0.147}, "H3": {"Vzz_1e21_V_per_m2": 2.05, "asymmetry": 0.03, "isotope": "2H", "quadrupole_coupling_size_MHz": 0.142, "highest_NQR_line_MHz": 0.108}, "H4": {"Vzz_1e21_V_per_m2": 2.05, "asymmetry": 0.01, "isotope": "2H", "quadrupole_coupling_size_MHz": 0.142, "highest_NQR_line_MHz": 0.106}, "H5": {"Vzz_1e21_V_per_m2": 2.02, "asymmetry": 0.03, "isotope": "2H", "quadrupole_coupling_size_MHz": 0.139, "highest_NQR_line_MHz": 0.105}, "H6": {"Vzz_1e21_V_per_m2": 2.76, "asymmetry": 0.05, "isotope": "2H", "quadrupole_coupling_size_MHz": 0.191, "highest_NQR_line_MHz": 0.146}, "H7": {"Vzz_1e21_V_per_m2": 2.86, "asymmetry": 0.03, "isotope": "2H", "quadrupole_coupling_size_MHz": 0.198, "highest_NQR_line_MHz": 0.15}, "H8": {"Vzz_1e21_V_per_m2": 2.03, "asymmetry": 0.02, "isotope": "2H", "quadrupole_coupling_size_MHz": 0.14, "highest_NQR_line_MHz": 0.106}, "H9": {"Vzz_1e21_V_per_m2": 2.83, "asymmetry": 0.03, "isotope": "2H", "quadrupole_coupling_size_MHz": 0.196, "highest_NQR_line_MHz": 0.148}, "H10": {"Vzz_1e21_V_per_m2": 2.09, "asymmetry": 0.0, "isotope": "2H", "quadrupole_coupling_size_MHz": 0.144, "highest_NQR_line_MHz": 0.108}, "H11": {"Vzz_1e21_V_per_m2": 2.01, "asymmetry": 0.02, "isotope": "2H", "quadrupole_coupling_size_MHz": 0.139, "highest_NQR_line_MHz": 0.105}, "H12": {"Vzz_1e21_V_per_m2": 2.03, "asymmetry": 0.0, "isotope": "2H", "quadrupole_coupling_size_MHz": 0.14, "highest_NQR_line_MHz": 0.105}, "H13": {"Vzz_1e21_V_per_m2": 2.75, "asymmetry": 0.06, "isotope": "2H", "quadrupole_coupling_size_MHz": 0.19, "highest_NQR_line_MHz": 0.145}, "H14": {"Vzz_1e21_V_per_m2": 2.73, "asymmetry": 0.03, "isotope": "2H", "quadrupole_coupling_size_MHz": 0.188, "highest_NQR_line_MHz": 0.143}, "H15": {"Vzz_1e21_V_per_m2": 2.71, "asymmetry": 0.06, "isotope": "2H", "quadrupole_coupling_size_MHz": 0.187, "highest_NQR_line_MHz": 0.143}, "H16": {"Vzz_1e21_V_per_m2": 2.05, "asymmetry": 0.03, "isotope": "2H", "quadrupole_coupling_size_MHz": 0.142, "highest_NQR_line_MHz": 0.107}, "H17": {"Vzz_1e21_V_per_m2": 2.09, "asymmetry": 0.02, "isotope": "2H", "quadrupole_coupling_size_MHz": 0.144, "highest_NQR_line_MHz": 0.109}, "H18": {"Vzz_1e21_V_per_m2": 2.81, "asymmetry": 0.05, "isotope": "2H", "quadrupole_coupling_size_MHz": 0.194, "highest_NQR_line_MHz": 0.148}, "B1": {"Vzz_1e21_V_per_m2": -1.55, "asymmetry": 0.53, "Vzz_axis": "towards a neighbouring H", "isotope": "11B", "quadrupole_coupling_size_MHz": 1.52, "highest_NQR_line_MHz": 0.797}, "B2": {"Vzz_1e21_V_per_m2": -1.6, "asymmetry": 0.59, "Vzz_axis": "towards a neighbouring H", "isotope": "11B", "quadrupole_coupling_size_MHz": 1.57, "highest_NQR_line_MHz": 0.827}, "B3": {"Vzz_1e21_V_per_m2": -1.2, "asymmetry": 0.07, "Vzz_axis": "towards a neighbouring H", "isotope": "11B", "quadrupole_coupling_size_MHz": 1.18, "highest_NQR_line_MHz": 0.589}, "B4": {"Vzz_1e21_V_per_m2": -1.82, "asymmetry": 0.31, "Vzz_axis": "at 16° to the line to its nearest atom, an H", "isotope": "11B", "quadrupole_coupling_size_MHz": 1.79, "highest_NQR_line_MHz": 0.91}, "B5": {"Vzz_1e21_V_per_m2": -1.11, "asymmetry": 0.17, "Vzz_axis": "towards a neighbouring H", "isotope": "11B", "quadrupole_coupling_size_MHz": 1.09, "highest_NQR_line_MHz": 0.548}, "B6": {"Vzz_1e21_V_per_m2": -1.81, "asymmetry": 0.33, "Vzz_axis": "at 16° to the line to its nearest atom, an H", "isotope": "11B", "quadrupole_coupling_size_MHz": 1.78, "highest_NQR_line_MHz": 0.905}, "B7": {"Vzz_1e21_V_per_m2": -1.28, "asymmetry": 0.06, "Vzz_axis": "towards a neighbouring H", "isotope": "11B", "quadrupole_coupling_size_MHz": 1.26, "highest_NQR_line_MHz": 0.631}, "B8": {"Vzz_1e21_V_per_m2": 0.26, "asymmetry": 0.61, "Vzz_axis": "at 16° to its shortest bond (to O)", "isotope": "11B", "quadrupole_coupling_size_MHz": 0.252, "highest_NQR_line_MHz": 0.134}, "B9": {"Vzz_1e21_V_per_m2": -1.58, "asymmetry": 0.58, "Vzz_axis": "towards a neighbouring H", "isotope": "11B", "quadrupole_coupling_size_MHz": 1.55, "highest_NQR_line_MHz": 0.816}, "B10": {"Vzz_1e21_V_per_m2": -1.46, "asymmetry": 0.53, "Vzz_axis": "towards a neighbouring H", "isotope": "11B", "quadrupole_coupling_size_MHz": 1.43, "highest_NQR_line_MHz": 0.749}, "O1": {"Vzz_1e21_V_per_m2": -15.0, "asymmetry": 0.02, "isotope": "17O", "quadrupole_coupling_size_MHz": 9.26, "highest_NQR_line_MHz": 2.78}, "O2": {"Vzz_1e21_V_per_m2": 13.7, "asymmetry": 0.07, "isotope": "17O", "quadrupole_coupling_size_MHz": 8.47, "highest_NQR_line_MHz": 2.54}}}, "structure": {"cell": {"a": 7.04, "b": 7.424, "c": 11.699, "alpha": 84.46, "beta": 87.66, "gamma": 89.17}, "sites": [["C", "2i", 0.0276, 0.1887, 0.3685], ["C", "2i", 0.096, 0.6667, 0.6916], ["C", "2i", 0.2643, 0.9916, 0.0889], ["C", "2i", 0.3288, 0.6726, 0.6615], ["C", "2i", 0.376, 0.8793, 0.1761], ["C", "2i", 0.4049, 0.8208, 0.5751], ["H", "2i", 0.0455, 0.2138, 0.4577], ["H", "2i", 0.0328, 0.9452, 0.634], ["H", "2i", 0.0841, 0.3554, 0.1209], ["H", "2i", 0.0675, 0.2472, 0.909], ["H", "2i", 0.1331, 0.5837, 0.31], ["H", "2i", 0.167, 0.1876, 0.3245], ["H", "2i", 0.134, 0.0408, 0.1289], ["H", "2i", 0.1694, 0.5255, 0.5108], ["H", "2i", 0.2327, 0.9155, 0.017], ["H", "2i", 0.2216, 0.1682, 0.6699], ["H", "2i", 0.2448, 0.8868, 0.8072], ["H", "2i", 0.3064, 0.5503, 0.9869], ["H", "2i", 0.3139, 0.8441, 0.5018], ["H", "2i", 0.3495, 0.1083, 0.055], ["H", "2i", 0.4226, 0.9455, 0.6151], ["H", "2i", 0.3997, 0.3362, 0.2089], ["H", "2i", 0.4486, 0.5627, 0.3988], ["H", "2i", 0.4562, 0.2218, 0.458], ["B", "2i", 0.0213, 0.449, 0.7181], ["B", "2i", 0.051, 0.5859, 0.8316], ["B", "2i", 0.1375, 0.3606, 0.8428], ["B", "2i", 0.1978, 0.5081, 0.6099], ["B", "2i", 0.228, 0.313, 0.7044], ["B", "2i", 0.2436, 0.7311, 0.793], ["B", "2i", 0.2762, 0.5372, 0.8891], ["B", "2i", 0.3872, 0.3663, 0.811], ["B", "2i", 0.4227, 0.4594, 0.6662], ["B", "2i", 0.451, 0.5982, 0.7791], ["O", "2i", 0.3707, 0.8981, 0.2781], ["O", "2i", 0.4872, 0.7577, 0.1275]], "relaxed_in": "r²SCAN+rVV10", "starting_structure": "a measured one from the Crystallography Open Database"}, "ground_state": {"method": "r²SCAN+rVV10", "program": "dft", "energy_above_hull_meV_per_atom": 174, "magnetic_order": "none"}, "notes_on_the_results": {"notes": ["By Löwdin's projections, B2's p orbital along the axis of Vzz holds 0.99 electrons, and the two across it 0.67 each on average; B4's p orbital along the axis of Vzz holds 0.99 electrons, and the two across it 0.65 each on average; B6's p orbital along the axis of Vzz holds 0.99 electrons, and the two across it 0.64 each on average. These counts move charge from anions to cations, so they compare only between sites with like neighbours, and to about 0.03 electron. In our tests such counts followed large changes of a gradient, but not always those of about 10%.", "Where the asymmetry is near 1, Vzz's sign and axis say little.", "The remaining notes are on the crystal's structure and ground state.", "Its volume ends 9% smaller than in the measured structure from which it began. The calculation leaves out thermal and zero-point expansion."]}, "run_times": {"this_property": ["r²SCAN+rVV10 single point with electric field gradients (72 atoms, 72 k-points): 25 s on 16 vCPUs (AMD EPYC).", "r²SCAN+rVV10 single point (72 atoms, 72 k-points): 43 s on 16 vCPUs (AMD EPYC).", "Together these used 18 vCPU-minutes."]}}